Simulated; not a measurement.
{"formula": "Ca2MgNi4P3", "space_group": "P-4m2", "property": "optical response and colour of a metal", "method": {"name": "r²SCAN", "program": "dft", "known_error": "In our tests on 21 metals, its reflectance near 633 nm missed the measured one by 4 percentage points in the median, but by 19 to 28 in copper, TiN and AuAl₂, and in an earlier test by 38 in VN."}, "notes": ["The spectrum is that of independent particles, without local fields or spin–orbit coupling. The free electrons' damping isn't calculated, but taken as 0.1 eV. The transitions between bands are smeared by 0.1 eV, and their lifetimes, which would smooth peaks and dips, are left out.", "A reflectance is a flat surface's at normal incidence, and the colour is that of its mirror reflection in daylight. They and ε are means over polarisations. The film is free-standing and has that mean ε, and the sunlight is AM1.5G. The sphere is far smaller than the wavelength, and a value for a range is a mean over photon energy.", "The lowest plasmon is taken as the first energy at which ε₁ rises through zero with an ε₂ under 2, or under 5 if that zero is sharp. The strongest peak of energy loss can lie far higher. Over 8 eV ε₁ often grazes zero, so the plasmon can be many eV wide, and another zero could have counted. Its energy hasn't been tested against measurement."], "values": {"unscreened_plasma_energy_of_free_electrons_eV": 3.94, "polarisation_of_plasmon_and_onset": "none, as they are those of the mean ε", "lowest_plasmon_eV": 16.72, "interband_onset_eV": null, "reflectance_percent": {"450 nm": 36, "550 nm": 49, "633 nm": 54, "650 nm": 54}, "permittivity_at_633_nm": {"ε1": -2.3, "ε2": 13}, "interband_ε2": {"0.5 eV": 52, "0.75 eV": 30, "1 eV": 23, "1.25 eV": 17, "1.5 eV": 15, "2 eV": 12, "3 eV": 9.0, "5 eV": 6.4}, "plasmonic_quality_−ε1/ε2_at_633_nm": 0.18, "colour_CIELAB": {"L*": 75, "a*": 1, "b*": 13, "C*": 13}, "sunlight_absorbed_by_an_opaque_piece_percent": 45, "daylight_through_a_10_nm_film_percent": 40, "width_of_hyperbolic_range_eV": 0.0, "absorption_of_a_small_sphere_in_water_um2_per_um3": {"400 to 700 nm": 25, "700 to 1350 nm": 7.8}, "mean_interband_ε2_from_800_to_2500_nm": 25}, "structure": {"cell": {"a": 3.906, "c": 9.719}, "sites": [["Ca", "2g", 0, 0.5, 0.2619], ["Mg", "1a", 0, 0, 0], ["Ni", "1c", 0.5, 0.5, 0.5], ["Ni", "1d", 0, 0, 0.5], ["Ni", "2g", 0, 0.5, 0.8526], ["P", "1b", 0.5, 0.5, 0], ["P", "2g", 0, 0.5, 0.6259]], "relaxed_in": "r²SCAN", "starting_structure": "a calculated one from the Alexandria database"}, "ground_state": {"method": "r²SCAN", "program": "dft", "energy_above_hull_meV_per_atom": 98, "magnetic_order": "none"}, "notes_on_the_results": {"notes": ["The free electrons' plasma energy is 3.94 eV (4.0 across c and 3.9 along c). The mean ε₁ first rises through zero at 2.51 eV, but with an ε₂ of 8.1 that is too damped to count as a plasmon. The lowest zero that is sharp, or has little loss, is the plasmon at 16.72 eV.", "Up to 8 eV, the mean ε₂ of the transitions between bands has a local peak of 7.7 at 7.1 eV. It is already over 1 at 0.3 eV, the lowest energy that is looked at, so no onset is given. A clear window, in which it stays under 1 just above the plasmon, is looked for only where the plasmon lies under 5 eV.", "At 633 nm, by axis, ε is 1.0 + 15i across c and −8.8 + 8.8i along c. Depending on the polarisation, it reflects 48% across c and 67% along c, a contrast of 19 points.", "Between 0.5 and 5 eV, a small sphere of it in water absorbs with its most prominent peak at 2.68 eV, where its cross-section for each volume is 34 μm² per μm³ and ε is −1.7 + 4.5i for the polarisation that absorbs most. By 5 eV that cross-section has risen further, to 45. The sphere's plasmon needs ε₁ near −3.5 and a small ε₂.", "From 1.40 eV to 2.05 eV, ε₁ is negative for one polarisation and positive for another, and that is the widest of several such stretches. But to count as hyperbolic it has to be larger in size than ε₂ in both, and no such range is 0.05 eV wide. Within that stretch it comes nearest at 1.64 eV, where ε is 4.4 + 13i across c and −17 + 16i along c."]}, "run_times": {"this_property": ["r²SCAN single point with independent-particle optics (10 atoms, 384 k-points, 192-point k-mesh for the optics, 137 bands, k·p interpolation between the k-points): 1.8 min on 4 vCPUs (Intel Xeon)."]}}